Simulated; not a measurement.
{"formula": "Rh2AuSn2", "space_group": "P4/mbm", "property": "Mössbauer parameters", "of": {"nucleus": "197Au"}, "method": {"name": "r²SCAN", "program": "dft", "known_error": "Those of linear gold(I) were 11 to 38% too small, and those of square-planar gold(III) up to 1.9 mm/s off, most of all where the measured one is near zero."}, "notes": ["Spin–orbit coupling is left out, which can move the gradients at and beside Au and Sn. In our tests it moved some heavy elements' by next to nothing, and Bi's in Bi₂Se₃ by over half."], "structure": {"cell": {"a": 7.469, "c": 3.153}, "sites": [["Rh", "4g", 0.1414, 0.6414, 0], ["Au", "2a", 0, 0, 0], ["Sn", "4h", 0.3426, 0.8426, 0.5]], "relaxed_in": "r²SCAN", "starting_structure": "a calculated one from the Alexandria database"}, "values": {"sites": {"Au": {"isomer_shift_mm_per_s": null, "quadrupole_splitting_mm_per_s": 1.86, "Vzz_1e21_V_per_m2": 17.5, "asymmetry": 0, "Vzz_axis": "along c (towards a neighbouring Au)"}}}, "ground_state": {"method": "r²SCAN", "program": "dft", "energy_above_hull_meV_per_atom": 61, "magnetic_order": "none"}, "notes_on_the_results": {"notes": ["The parameters are for atoms at rest. Velocities are for the γ ray of 77.3 keV. The splitting has the sign of eQVzz, for the ground level's tabulated quadrupole moment Q of +547 mb (Stone, IAEA, INDC(NDS)-0833, 2021).", "At Au the isomer shift comes out as +0.81 mm/s.", "By Löwdin's projections in the DFT code, Au's d orbitals hold 9.73 electrons, and dxy + dx²−y² − (dxz + dyz)/2 − dz² is −0.07, with z along the axis of Vzz. These counts move charge from anions to cations, so they compare only between sites with like neighbours, and to about 0.03 electron. A positive imbalance makes Vzz more positive, but uneven p orbitals, which aren't counted, often outweigh it.", "The isomer shift is against a source in Pt, from the density at the nucleus by a straight line that is fitted to the measured shifts of 12 sites. It misses those by nearly a fifth of their range, so the shift isn't given as a value."]}, "run_times": {"this_property": ["r²SCAN single point with electric field gradients (10 atoms, 2,176 k-points): 2.3 min on 4 vCPUs (Intel Xeon).", "r²SCAN single point with electric field gradients on a coarser k-mesh as a check (10 atoms, 1,078 k-points): 26 s on 4 vCPUs (Intel Xeon).", "r²SCAN single point (10 atoms, 500 k-points): 22 s on 4 vCPUs (AMD EPYC).", "Together these used 12 vCPU-minutes."]}}